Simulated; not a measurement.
{"formula": "Pd4SnTe", "space_group": "Cmcm", "property": "band gap", "method": {"name": "HSE06, without phonons or spin–orbit coupling, but for the values that name the coupling", "program": "dft", "known_error": "In our tests HSE06 closed several narrow gaps, of up to 0.3 eV, and an optical one of 0.75 eV. A zero can also be false where the real crystal has a lower symmetry."}, "notes": ["The calculation keeps the crystal's symmetry, so it could miss a gap that needs orbitals or charges to order, or atoms to pair."], "structure": {"cell": {"a": 4.048, "b": 14.595, "c": 7.262}, "sites": [["Pd", "4a", 0, 0, 0], ["Pd", "4c", 0, 0.1535, 0.25], ["Pd", "8f", 0, 0.3601, 0.0508], ["Sn", "4c", 0, 0.5229, 0.25], ["Te", "4c", 0, 0.7826, 0.25]], "relaxed_in": "r²SCAN", "starting_structure": "a calculated one from the Alexandria database"}, "values": {"band_gap_eV": 0.0, "band_gap_with_spin_orbit_eV": 0.0}, "ground_state": {"method": "r²SCAN", "program": "dft", "energy_above_hull_meV_per_atom": 100, "band_gap_eV": 0.0, "band_gap_with_spin_orbit_eV": 0.0, "magnetic_order": "none"}, "notes_on_the_results": {"notes": ["When HSE06 is made self-consistent with spin–orbit coupling, there is still no gap."]}, "run_times": {"this_property": ["HSE06 single point with band energies (12 atoms, 80 k-points, bands at 6 k-points): 68 s on 16 vCPUs (Intel Xeon).", "HSE06 single point (12 atoms, 80 k-points): 36 s on 16 vCPUs (Intel Xeon).", "r²SCAN+SOC single point with band energies (12 atoms, 144 k-points, with a search for the band edges over many further k-points): 40 s on 16 vCPUs (Intel Xeon).", "HSE06+SOC single point with band energies (12 atoms, 80 k-points, bands at 3 k-points): 6.0 min on 32 vCPUs (Intel Xeon).", "Together these used 3.9 vCPU-hours."]}}